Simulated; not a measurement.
{"formula": "La2Au4SnGe3", "space_group": "P-4m2", "property": "optical response and colour of a metal", "method": {"name": "r²SCAN", "program": "dft", "known_error": "In our tests on 21 metals, its reflectance near 633 nm missed the measured one by 4 percentage points in the median, but by 19 to 28 in copper, TiN and AuAl₂, and in an earlier test by 38 in VN."}, "notes": ["The spectrum is that of independent particles, without local fields or spin–orbit coupling. The free electrons' damping isn't calculated, but taken as 0.1 eV. The transitions between bands are smeared by 0.1 eV, and their lifetimes, which would smooth peaks and dips, are left out.", "A reflectance is a flat surface's at normal incidence, and the colour is that of its mirror reflection in daylight. They and ε are means over polarisations. The film is free-standing and has that mean ε, and the sunlight is AM1.5G. The sphere is far smaller than the wavelength, and a value for a range is a mean over photon energy.", "r²SCAN puts the filled d bands of Au too high, so any transitions from them begin too low, in a true metal by some tenths of an eV. r²SCAN misplaces the f levels of La, so the transitions from or to them are unreliable.", "The lowest plasmon is taken as the first energy at which ε₁ rises through zero with an ε₂ under 2, or under 5 if that zero is sharp. The strongest peak of energy loss can lie far higher. Over 8 eV ε₁ often grazes zero, so the plasmon can be many eV wide, and another zero could have counted. Its energy hasn't been tested against measurement."], "values": {"unscreened_plasma_energy_of_free_electrons_eV": 4.0, "least_unscreened_plasma_energy_over_polarisations_eV": 3.2, "polarisation_of_plasmon_and_onset": "across c", "lowest_plasmon_eV": 12.67, "interband_onset_eV": null, "reflectance_percent": {"450 nm": 52, "550 nm": 54, "633 nm": 54, "650 nm": 54}, "permittivity_at_633_nm": {"ε1": 0.33, "ε2": 21}, "interband_ε2": {"0.5 eV": 50, "0.75 eV": 25, "1 eV": 22, "1.25 eV": 24, "1.5 eV": 27, "2 eV": 21, "3 eV": 14, "5 eV": 7.4}, "colour_CIELAB": {"L*": 78, "a*": 0, "b*": 2, "C*": 2}, "sunlight_absorbed_by_an_opaque_piece_percent": 42, "daylight_through_a_10_nm_film_percent": 23, "width_of_hyperbolic_range_eV": 0.0, "absorption_of_a_small_sphere_in_water_um2_per_um3": {"400 to 700 nm": 15, "700 to 1350 nm": 5.6}, "mean_interband_ε2_from_800_to_2500_nm": 27}, "structure": {"cell": {"a": 4.463, "c": 10.995}, "sites": [["La", "2g", 0, 0.5, 0.2327], ["Au", "1a", 0, 0, 0], ["Au", "1b", 0.5, 0.5, 0], ["Au", "2g", 0, 0.5, 0.6448], ["Sn", "1c", 0.5, 0.5, 0.5], ["Ge", "1d", 0, 0, 0.5], ["Ge", "2g", 0, 0.5, 0.8719]], "relaxed_in": "r²SCAN", "starting_structure": "a calculated one from the Alexandria database"}, "ground_state": {"method": "r²SCAN", "program": "dft", "energy_above_hull_meV_per_atom": 7, "magnetic_order": "none"}, "notes_on_the_results": {"notes": ["The free electrons' plasma energy is 4.00 eV (4.4 across c and 3.2 along c). The plasmon is given for light polarised across c, where the crystal conducts best. That polarisation's ε₁ first rises through zero at 1.24 eV, but with an ε₂ of 24 that is too damped to count as a plasmon. The lowest zero that is sharp, or has little loss, is the plasmon at 12.67 eV.", "For light polarised across c, the ε₂ of the transitions between bands is already over 1 at 0.3 eV, the lowest energy that is looked at, so no onset is given. A clear window, in which it stays under 1 just above the plasmon, is looked for only where the plasmon lies under 5 eV.", "The absorption of a small sphere of it in water has no strong, clear peak between 0.5 and 5 eV, but rises to 70 μm² per μm³ by 5 eV. The sphere's plasmon needs ε₁ near −3.5 and a small ε₂.", "From 1.98 eV to 2.59 eV, ε₁ is negative for one polarisation and positive for another, and that is the widest of several such stretches. But to count as hyperbolic it has to be larger in size than ε₂ in both, and no such range is 0.05 eV wide. Within that stretch it comes nearest at 2.20 eV, where ε is −1.9 + 20i across c and 1.2 + 18i along c."]}, "run_times": {"this_property": ["r²SCAN single point with independent-particle optics (10 atoms, 294 k-points, 147-point k-mesh for the optics, 165 bands, k·p interpolation between the k-points): 2.1 min on 4 vCPUs (AMD EPYC)."]}}